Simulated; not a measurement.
{"material": "amorphous SiO₂/largely crystalline HfO₂ with an oxide layer of 50% Po and 50% Ta", "family": "dipole layers between amorphous silica and largely crystalline hafnia", "design": {"dopant": "Po", "codopant": "Ta", "share": 50}, "added_cations_1e14_per_cm2": {"Po": 3.63, "Ta": 3.63}, "method": "Learned potentials made this structure. NEP89 quenched the two films, and PET-MAD relaxed them, and then, with every mass set to 25 u, melted the middle of the stack at 5000 K, held it at 3200 K for 4.5 ps, cooled it to 1400 K in 9 ps and then to 100 K, and relaxed it. r²SCAN at 500 eV (PAW, Γ point, dipole correction) then relaxed it for up to 12 steps, towards 0.12 eV/Å. Atoms tagged 0 stayed where the potentials put them, and those tagged 2 moved as one body. The undoped stacks' and crystalline oxides' values were calculated beforehand in the DFT code, with the same PAW files. A threshold shift is the vacuum step of a blank, which is the same stack with a layer of HfO₂, less this stack's.", "check_against_measurements": "This method missed its check: for six elements, differences between mean shifts were 0.32 V off, where 0.25 was allowed and predicting no change gives 0.44. That supports a large change's direction, and not its size. The other quantities are unchecked. No measured shift was compared for Po.", "limits": "There is no silicon channel, gate metal or fixed charge, and the layer was put at the interface by hand. The potentials have no explicit long-range electrostatics. PET-MAD's energies favour large dipoles more than r²SCAN's do, so it probably exaggerates differences between layers. The slab's free faces can set its gap. The melt's height is fixed by an assumed volume for each oxide, which the added thickness mostly repeats.", "note": "This is one small glass. Its step scatters from glass to glass by 0.6 to 1.2 V, depending on the layer, so only the mean of many is a prediction. A state's shares are as the DFT code divides it among the atoms, and another division would give other shares.", "zero_of_the_shifts": "The blank only adds HfO₂ to HfO₂, which should shift nothing, yet its vacuum step lies 0.26 ± 0.05 V from that of the stack with no layer, for an unknown cause. So the zero of these shifts is unsure by about that much, and those from the blank were mostly more negative than the measured ones.", "threshold_shift_of_all_cells_V": {"mean": -0.796, "standard_error": 0.076, "cells": 125, "mean_from_the_stack_with_no_layer": -0.512}, "r2SCAN": {"vacuum_step_hafnia_less_silica_eV": 0.55, "slab_gap_eV": 1.883, "highest_filled_state_shares": {"Si": 0.0, "O": 0.92, "Hf": 0.04, "Ta": 0.0, "Po": 0.04}, "lowest_empty_state_shares": {"Si": 0.03, "O": 0.47, "Hf": 0.0, "Ta": 0.0, "Po": 0.49}, "threshold_shift_V": -1.969, "largest_force_left_eV_per_angstrom": 0.895, "dopants": {"Po": {"effective_coordination_number": 3.71, "oxygen_bond_angstrom": 2.06, "share_of_its_oxygens_on_Si": 0.23, "share_of_its_oxygens_on_Hf": 0.54}, "Ta": {"effective_coordination_number": 4.94, "oxygen_bond_angstrom": 1.932, "share_of_its_oxygens_on_Si": 0.41, "share_of_its_oxygens_on_Hf": 0.35}}, "Si_O_Si_bridges": 41, "oxygens_on_one_Si": 14, "O_O_bonds": 0}, "structure_from_the_learned_potentials": {"cell_angstrom": [10.5, 10.5, 30.0], "elements": "Si O O Si Si Si Si O O Si Si O Si O O O O O O Si O O Si O O O O Si O Si O Si O O O O O O Si O O O Si O Si O Si Si O Si O Si Si O O Si O O O O O O O Si O Si O O O O O O O O O Hf Hf Hf O O O Hf O Hf O Hf O Hf Hf Hf O O O Hf O O Hf Hf O O Hf Hf O O O Hf O O Hf O O Hf O O O O O Hf Hf O O Hf O O Hf O O Hf Hf O O O O O O O O O O O Hf O O O Ta O O Po O Po Po O Po Ta O O O O O O O O O O O O Ta Ta O O", "tags": "00011000001101010111011001100101111101110100111110001101111001001010101012121222221222212211211211212121112211121121212211221222211121121121112211111111111111111111111111", "positions_angstrom": [[0.76, 0.581, 6.114], [4.452, 4.374, 8.28], [8.65, 3.185, 7.004], [1.352, 2.033, 15.519], [9.335, 4.682, 10.771], [4.683, 7.5, 6.814], [5.706, 1.906, 6.207], [0.191, 9.733, 6.821], [2.17, 0.05, 5.462], [8.631, 1.666, 6.414], [7.917, 7.29, 10.834], [3.456, 7.219, 10.765], [9.533, 9.768, 7.964], [0.974, 3.059, 14.223], [4.379, 6.017, 6.201], [3.589, 9.638, 14.843], [1.183, 1.844, 7.04], [1.996, 10.354, 10.741], [10.341, 3.936, 11.802], [0.489, 2.693, 12.68], [5.341, 3.475, 5.942], [5.817, 10.119, 9.335], [3.144, 5.977, 11.811], [3.704, 10.429, 7.717], [3.813, 7.754, 8.17], [5.607, 9.701, 11.874], [9.74, 7.029, 13.486], [9.352, 4.511, 7.607], [2.787, 3.875, 6.304], [9.616, 0.628, 14.31], [4.206, 8.718, 5.824], [7.0, 0.798, 15.895], [10.178, 10.033, 9.425], [6.24, 8.733, 14.084], [9.86, 1.527, 12.942], [1.602, 6.257, 12.302], [7.197, 1.58, 5.664], [7.879, 8.937, 10.696], [3.082, 4.529, 9.25], [7.127, 6.811, 9.483], [8.646, 0.603, 7.657], [3.353, 4.62, 10.836], [1.56, 3.396, 7.251], [2.054, 3.38, 8.796], [2.778, 7.333, 9.288], [2.954, 2.14, 15.79], [0.617, 7.502, 12.763], [2.851, 1.09, 11.315], [1.52, 8.304, 9.231], [7.62, 7.162, 7.962], [9.89, 1.242, 5.421], [4.726, 0.668, 8.747], [6.658, 10.032, 10.738], [3.715, 0.753, 12.614], [8.622, 8.436, 7.96], [0.846, 9.324, 10.282], [9.255, 6.318, 10.836], [3.97, 1.432, 10.028], [6.194, 1.817, 16.906], [9.582, 4.357, 9.203], [0.354, 4.46, 6.972], [0.24, 8.482, 11.507], [4.675, 0.869, 5.487], [4.265, 4.461, 6.656], [1.758, 2.22, 11.75], [3.661, 10.243, 6.092], [2.274, 5.864, 8.838], [8.454, 5.859, 7.378], [1.396, 8.457, 13.781], [5.608, 1.663, 7.824], [7.334, 1.043, 10.968], [6.298, 7.531, 7.076], [10.338, 6.906, 18.967], [6.577, 1.637, 24.576], [10.107, 3.583, 19.007], [5.139, 1.636, 23.051], [4.49, 3.098, 16.627], [10.395, 5.131, 23.046], [6.252, 10.385, 22.764], [9.022, 5.13, 24.515], [3.726, 6.891, 22.571], [10.389, 1.635, 23.048], [7.677, 1.582, 20.768], [5.137, 8.637, 23.056], [3.724, 10.389, 22.568], [7.725, 10.384, 24.149], [8.984, 3.376, 22.563], [3.621, 6.894, 20.477], [7.727, 6.884, 24.149], [7.728, 3.381, 24.147], [5.38, 3.774, 14.976], [6.006, 0.881, 14.541], [3.766, 8.641, 24.528], [0.961, 5.16, 19.458], [2.348, 5.179, 20.871], [8.977, 6.886, 22.564], [3.745, 10.256, 20.447], [8.921, 10.402, 20.353], [1.325, 8.636, 24.576], [0.082, 10.386, 18.905], [2.475, 6.886, 24.153], [8.751, 3.388, 20.485], [6.26, 3.384, 22.755], [10.199, 1.72, 20.801], [5.11, 10.257, 18.94], [0.817, 1.888, 18.956], [1.011, 3.383, 22.756], [6.583, 5.132, 24.576], [6.519, 8.884, 18.221], [2.618, 6.948, 15.675], [4.69, 2.909, 18.662], [2.476, 3.384, 24.15], [10.116, 5.162, 20.992], [4.911, 7.173, 18.961], [1.004, 6.886, 22.763], [4.79, 8.578, 21.067], [1.002, 10.387, 22.762], [8.825, 7.135, 20.37], [2.472, 10.387, 24.152], [9.018, 8.636, 24.519], [7.725, 5.335, 20.356], [6.282, 1.546, 19.232], [3.768, 1.636, 24.525], [3.733, 3.382, 22.567], [3.607, 3.402, 20.363], [6.252, 6.887, 22.765], [1.331, 5.133, 24.576], [10.389, 8.636, 23.048], [5.144, 5.133, 23.052], [0.655, 2.232, 16.937], [7.316, 3.289, 19.035], [10.142, 8.677, 20.913], [8.974, 10.386, 22.562], [4.838, 5.054, 20.776], [2.468, 1.298, 19.995], [6.578, 8.635, 24.579], [8.006, 4.687, 17.021], [7.696, 0.144, 18.709], [1.325, 1.639, 24.577], [2.418, 8.729, 20.155], [1.012, 8.566, 18.648], [4.214, 5.075, 17.02], [3.771, 5.135, 24.521], [9.018, 1.63, 24.522], [4.93, 10.15, 13.68], [7.031, 9.804, 16.461], [2.782, 8.811, 17.438], [6.051, 4.805, 13.471], [0.407, 8.581, 16.617], [6.432, 2.814, 10.511], [9.159, 5.326, 15.543], [0.659, 0.584, 14.967], [6.669, 5.284, 18.574], [3.853, 6.937, 17.243], [5.589, 3.1, 12.289], [8.186, 4.344, 14.149], [8.488, 1.25, 15.318], [5.362, 7.822, 16.698], [7.296, 7.076, 12.315], [2.377, 6.568, 18.682], [2.131, 3.555, 18.937], [4.174, 5.8, 13.011], [7.822, 4.155, 11.173], [7.886, 6.959, 15.368], [7.674, 7.127, 18.456], [9.018, 9.661, 13.898], [7.96, 8.074, 13.886], [1.967, 8.681, 15.598], [7.643, 8.758, 20.293], [4.911, 1.652, 20.904]]}, "structure_after_r2SCAN": {"cell_angstrom": [10.5, 10.5, 30.0], "elements": "Si O O Si Si Si Si O O Si Si O Si O O O O O O Si O O Si O O O O Si O Si O Si O O O O O O Si O O O Si O Si O Si Si O Si O Si Si O O Si O O O O O O O Si O Si O O O O O O O O O Hf Hf Hf O O O Hf O Hf O Hf O Hf Hf Hf O O O Hf O O Hf Hf O O Hf Hf O O O Hf O O Hf O O Hf O O O O O Hf Hf O O Hf O O Hf O O Hf Hf O O O O O O O O O O O Hf O O O Ta O O Po O Po Po O Po Ta O O O O O O O O O O O O Ta Ta O O", "tags": "00011000001101010111011001100101111101110100111110001101111001001010101012121222221222212211211211212121112211121121212211221222211121121121112211111111111111111111111111", "positions_angstrom": [[0.76, 0.581, 6.114], [4.452, 4.374, 8.28], [8.65, 3.185, 7.004], [1.624, 2.256, 15.421], [9.455, 4.751, 10.781], [4.683, 7.5, 6.814], [5.706, 1.906, 6.207], [0.191, 9.733, 6.821], [2.17, 0.05, 5.462], [8.631, 1.666, 6.414], [8.008, 7.36, 10.847], [3.364, 7.349, 10.692], [9.533, 9.768, 7.964], [1.251, 3.197, 14.086], [4.379, 6.017, 6.201], [3.769, 9.923, 14.826], [1.183, 1.844, 7.04], [2.062, 10.401, 10.633], [10.535, 4.046, 11.745], [0.69, 2.795, 12.602], [5.341, 3.475, 5.942], [5.843, 10.109, 9.27], [3.135, 6.135, 11.777], [3.704, 10.429, 7.717], [3.813, 7.754, 8.17], [5.793, 9.867, 11.819], [9.827, 7.257, 13.446], [9.352, 4.511, 7.607], [2.787, 3.875, 6.304], [9.841, 0.768, 14.289], [4.206, 8.718, 5.824], [7.236, 0.966, 15.761], [10.197, 10.12, 9.389], [6.345, 8.816, 14.023], [10.062, 1.642, 12.902], [1.635, 6.398, 12.344], [7.197, 1.58, 5.664], [7.974, 8.987, 10.59], [3.06, 4.559, 9.252], [7.181, 6.82, 9.508], [8.646, 0.603, 7.657], [3.306, 4.754, 10.827], [1.56, 3.396, 7.251], [2.054, 3.38, 8.796], [2.706, 7.365, 9.218], [3.192, 2.4, 15.796], [0.703, 7.7, 12.746], [2.946, 1.109, 11.253], [1.474, 8.362, 9.099], [7.62, 7.162, 7.962], [9.89, 1.242, 5.421], [4.726, 0.668, 8.747], [6.777, 10.102, 10.623], [3.789, 0.741, 12.537], [8.622, 8.436, 7.96], [0.891, 9.4, 10.2], [9.344, 6.377, 10.799], [4.009, 1.466, 9.965], [6.4, 2.002, 16.716], [9.582, 4.357, 9.203], [0.354, 4.46, 6.972], [0.298, 8.561, 11.414], [4.675, 0.869, 5.487], [4.265, 4.461, 6.656], [1.887, 2.281, 11.623], [3.661, 10.243, 6.092], [2.244, 5.878, 8.776], [8.454, 5.859, 7.378], [1.506, 8.752, 13.644], [5.608, 1.663, 7.824], [7.491, 1.103, 10.712], [6.298, 7.531, 7.076], [10.416, 7.154, 18.727], [6.747, 1.933, 24.361], [10.233, 3.896, 18.744], [5.309, 1.932, 22.835], [4.8, 3.502, 16.408], [10.564, 5.427, 22.831], [6.421, 10.681, 22.548], [9.192, 5.426, 24.299], [3.895, 7.187, 22.355], [10.559, 1.931, 22.832], [7.849, 1.869, 20.542], [5.306, 8.933, 22.84], [3.893, 10.685, 22.352], [7.894, 10.68, 23.933], [9.153, 3.672, 22.347], [3.63, 7.287, 20.314], [7.897, 7.18, 23.933], [7.898, 3.677, 23.931], [5.09, 3.795, 14.414], [6.298, 1.034, 14.366], [3.936, 8.937, 24.313], [1.1, 5.449, 19.214], [2.53, 5.472, 20.61], [9.147, 7.182, 22.348], [3.951, 10.567, 20.243], [9.103, 10.692, 20.136], [1.495, 8.932, 24.36], [0.252, 10.713, 18.731], [2.644, 7.182, 23.937], [8.914, 3.692, 20.284], [6.43, 3.68, 22.54], [10.367, 2.047, 20.578], [5.331, 10.53, 18.733], [0.967, 2.192, 18.764], [1.18, 3.679, 22.54], [6.753, 5.428, 24.36], [6.732, 9.124, 18.08], [2.724, 7.337, 15.499], [4.902, 3.303, 18.486], [2.646, 3.68, 23.934], [10.285, 5.457, 20.749], [4.97, 7.346, 18.847], [1.173, 7.182, 22.547], [4.939, 8.884, 20.837], [1.171, 10.683, 22.546], [8.949, 7.343, 20.162], [2.642, 10.683, 23.937], [9.188, 8.932, 24.303], [7.808, 5.577, 20.393], [6.497, 1.85, 19.009], [3.937, 1.932, 24.309], [3.902, 3.678, 22.351], [3.688, 3.597, 20.157], [6.422, 7.183, 22.549], [1.5, 5.429, 24.36], [10.558, 8.932, 22.833], [5.313, 5.429, 22.836], [0.781, 2.479, 16.746], [7.51, 3.639, 18.794], [10.301, 8.935, 20.636], [9.144, 10.682, 22.346], [5.028, 5.296, 20.605], [2.648, 1.656, 19.839], [6.748, 8.931, 24.363], [6.674, 4.762, 16.52], [7.904, 0.439, 18.478], [1.495, 1.935, 24.361], [2.549, 9.067, 19.987], [1.081, 8.849, 18.508], [4.177, 5.396, 16.796], [3.941, 5.431, 24.305], [9.187, 1.926, 24.306], [5.139, 10.282, 13.642], [7.315, 9.945, 16.269], [2.865, 9.169, 17.302], [6.001, 4.811, 13.07], [0.489, 8.918, 16.495], [6.736, 2.895, 10.202], [8.493, 5.042, 15.831], [0.931, 0.739, 14.902], [6.442, 5.527, 18.862], [3.917, 7.259, 17.051], [5.567, 3.158, 11.741], [8.02, 4.469, 14.034], [8.742, 1.486, 15.272], [5.47, 8.133, 16.631], [7.431, 7.194, 12.343], [2.432, 6.934, 18.478], [2.268, 3.842, 18.712], [4.281, 6.057, 12.871], [7.997, 4.12, 11.215], [8.001, 7.005, 15.401], [7.691, 7.186, 18.343], [9.165, 9.823, 13.924], [8.13, 8.18, 13.978], [2.05, 9.082, 15.478], [7.814, 9.025, 20.012], [5.091, 1.928, 20.664]]}, "run_times": ["melt and quench of 2 cells with the learned potential PET-MAD, 64 runs (170 atoms): 2,126 to 9,686 s each on 4 vCPUs (AMD EPYC, Intel Xeon).", "r²SCAN relaxation, 126 runs (170 atoms): 477 to 2,727 s each on 16 vCPUs (AMD EPYC, Intel Xeon).", "HSE06 single point, 4 runs (170 atoms): 732 to 1,342 s each on 16 vCPUs (AMD EPYC, Intel Xeon)."]}